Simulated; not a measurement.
{"material": "P4/nmm ZrS(001) on Fm-3m Fe₃Al(100)", "family": "joints between two conductors", "design": {"substrate": "Fe3Al", "film": "ZrS", "fit": 1}, "method": "One abrupt interface between two stoichiometric slabs in vacuum, at 0 K, with the film strained to the substrate. Indices are on the axes of each space group's standard setting. Each crystal was relaxed beforehand in r²SCAN+rVV10 in VASP. The learned potential PET-MAD ranked its faces and endings, and with D3 chose the arrangement, and but for magnetic metals and some other magnets set the film's thinning and inner displacements and each slab's far face, which DFT holds as they are. r²SCAN+rVV10 in our DFT code (PAW, 480 eV, dipole correction) relaxed up to 6 Å on each side of the interface, and the same atoms of each slab alone, for up to three pairs of endings. The values are those of the pair with the highest work of separation less the cost of its two cuts, which is the potential's less what the bare slabs gain in DFT.", "check_against_measurements": {"summary": "The works were compared with published values for 30 pairs. The 6 pairs of solid elements, whose values rest on estimated surface energies, were 0.27 J/m² off (root mean square), but the 24 of a metal on a carbide, nitride or boride, mostly measured as liquid drops and then raised by 28% (the median by which the solid metals' calculated surface energies exceed their liquids' measured surface tensions), were 1.3 J/m² too high on average, and their differences hardly beat predicting none (1.15 against 1.26 J/m²). The work functions of 41 faces, nearly all of elements, were 0.31 eV off, and 0.11 eV too low on average. Works between other compounds, and the distance, are unchecked. About a fifth of the library was added after this comparison: most of its magnets, ordered alloys and semimetals, every crystal of over 24 atoms, and those with Pr, Nd or a noble gas.", "properties": {"work of separation": {"bar": "missed, with an error in a change of 1.18 J/m², against a bar of 0.45 and 1.44 for predicting no change", "least_change_taken_as_resolved": "1.45 J/m²"}, "contact potential": {"bar": "missed, with an error in a change of 0.41 eV, against a bar of 0.30 and 0.82 for predicting no change", "least_change_taken_as_resolved": "0.45 eV"}}}, "warnings": ["r²SCAN often makes a magnetic metal's moments too large, as it may Fe₃Al's.", "Nothing tests how far the two crystals would react in time, or whether this interface could be grown. Other faces, endings or oxygen contents can give very different values."], "substrate": {"formula": "Fe3Al", "space_group": "Fm-3m", "lattice_lengths_A": [5.755, 5.755, 5.755], "face": "(100)", "cells_in_the_ending": 1, "outer_planes_before_relaxing": "Fe₂, FeAl at 1.4 Å, Fe₂ at 2.9 Å", "on_the_relaxed_bare_face": "each element's outermost atom lies at a depth of 0.0 Å for Fe and 1.5 Å for Al", "bare_work_function_eV": 4.05}, "film": {"formula": "ZrS", "space_group": "P4/nmm", "lattice_lengths_A": [3.592, 3.592, 5.526], "face": "(001)", "cells_in_the_ending": 1, "outer_planes_before_relaxing": "S, Zr at 0.6 Å, Zr at 2.7 Å", "on_the_relaxed_bare_face": "each element's outermost atom lies at a depth of 0.0 Å for S and 0.7 Å for Zr", "note": "The lattice lengths are the unstrained crystal's, and the bare levels the strained film's.", "bare_work_function_eV": 3.35}, "fit": "5 cells of ZrS(001) on 4 of Fe₃Al(100), with [2-10] along [011], in 66.2 Å² and 124 atoms; the film is strained by +1.3% and +1.3% in the plane and −1.8% along its normal", "values": {"work_of_separation_J_per_m2": 1.93, "shortest_distance_across_A": 2.23, "contact_potential_eV": -0.71}, "standard_errors": {}, "definitions": {"work_of_separation_J_per_m2": "The energy to part the interface into two relaxed slabs, with the film still strained.", "shortest_distance_across_A": "The shortest distance between an atom of the substrate and one of the film.", "contact_potential_eV": "The film's work function less the substrate's, on the bare faces that join."}, "search": ["the learned potential PET-MAD, with D3's dispersion, relaxed 32 placings of 2 pairs of endings, and has a work of separation of 3.16 J/m² for this one", "Fe₃Al ends, before relaxing and in one cell of its face, in Fe₂, FeAl at 1.4 Å, Fe₂ at 2.9 Å", "ZrS ends, before relaxing and in one cell of its face, in S, Zr at 0.6 Å, Zr at 2.7 Å", "the potential has no spin, and was given Cr in place of Fe", "in the search, magnetic Fe₃Al kept its bulk's structure throughout"], "other_endings": [], "bonding": "shortest distance across 2.23 Å (S–Fe, the film's atom first); contacts within 1.17 times their covalent radii and 0.7 Å of both atoms' shortest: S–Fe 18.1 per nm² at 2.23–2.61 Å, Zr–Fe 6.0 per nm² at 2.71–2.73 Å", "magnetism": ["bulk Fe₃Al is ferromagnetic, with 2.6 µB on Fe and 7.3 µB for each formula unit, which came lowest from 10 collinear starts in VASP's r²SCAN before it was relaxed, by 131 meV for each magnetic atom; longer and non-collinear orders weren't tried, and the real crystal's may differ", "in our DFT code's spheres, which differ from VASP's, its magnetic atoms nearest the interface have 2.6 to 2.8 µB on Fe, against 3.1 µB on Fe at the bare face; inside the slab they have 2.6 µB on Fe", "with spins started as in the bulk, the joined cell has 120.5 µB, and its parts 125.0"], "moments_of_the_structures_atoms_bohr_magnetons": [3.01, -0.1, 2.54, 2.54, 2.63, -0.11, 2.64, 2.64, 2.64, -0.11, 2.61, 2.63, 2.75, -0.1, 2.76, 2.71, 3.01, -0.1, 2.54, 2.54, 2.62, -0.11, 2.64, 2.64, 2.66, -0.11, 2.61, 2.64, 2.81, -0.1, 2.64, 2.7, 3.01, -0.1, 2.54, 2.54, 2.62, -0.11, 2.64, 2.64, 2.66, -0.11, 2.64, 2.62, 2.77, -0.11, 2.77, 2.68, 3.01, -0.1, 2.54, 2.54, 2.61, -0.11, 2.64, 2.64, 2.64, -0.12, 2.64, 2.63, 2.62, -0.1, 2.64, 2.68, -0.0, -0.0, -0.01, -0.0, -0.0, -0.01, -0.01, 0.0, -0.0, 0.04, -0.11, 0.01, -0.0, -0.01, -0.01, -0.0, -0.0, -0.01, -0.01, 0.0, -0.0, 0.07, -0.11, 0.01, -0.0, -0.0, -0.01, -0.0, -0.0, -0.01, -0.01, 0.0, -0.0, 0.04, -0.2, 0.01, -0.0, -0.01, -0.01, -0.0, -0.0, -0.01, -0.0, -0.0, -0.0, 0.03, -0.12, 0.03, -0.0, -0.01, -0.01, -0.0, -0.0, -0.01, -0.0, 0.0, -0.0, 0.07, -0.12, 0.01], "structure": {"cell_A": [[8.138, 0.0, 0.0], [0.0, 8.138, 0.0], [0.0, 0.0, 40.32]], "symbols": "Fe Al Fe Fe Fe Al Fe Fe Fe Al Fe Fe Fe Al Fe Fe Fe Al Fe Fe Fe Al Fe Fe Fe Al Fe Fe Fe Al Fe Fe Fe Al Fe Fe Fe Al Fe Fe Fe Al Fe Fe Fe Al Fe Fe Fe Al Fe Fe Fe Al Fe Fe Fe Al Fe Fe Fe Al Fe Fe S Zr Zr S S Zr Zr S S Zr Zr S S Zr Zr S S Zr Zr S S Zr Zr S S Zr Zr S S Zr Zr S S Zr Zr S S Zr Zr S S Zr Zr S S Zr Zr S S Zr Zr S S Zr Zr S S Zr Zr S", "substrate_atoms": 64, "positions_from_the_learned_potential_A": [[0.0, 0.0, 7.08], [2.03, 2.03, 7.08], [2.03, -0.0, 8.52], [-0.0, 2.03, 8.52], [2.03, 2.03, 9.96], [0.0, -0.0, 9.96], [-0.0, 2.03, 11.4], [2.03, -0.0, 11.4], [0.0, 0.0, 12.83], [2.03, 2.03, 12.83], [2.03, -0.0, 14.27], [0.0, 2.03, 14.27], [2.03, 2.03, 15.71], [0.0, 0.0, 15.71], [-0.0, 2.03, 17.15], [2.03, -0.0, 17.15], [-0.0, 4.07, 7.08], [2.03, 6.1, 7.08], [2.03, 4.07, 8.52], [-0.0, 6.1, 8.52], [2.03, 6.1, 9.96], [0.0, 4.07, 9.96], [-0.0, 6.1, 11.4], [2.03, 4.07, 11.4], [-0.0, 4.07, 12.83], [2.03, 6.1, 12.83], [2.03, 4.07, 14.27], [0.0, 6.1, 14.27], [2.03, 6.1, 15.71], [-0.0, 4.07, 15.71], [-0.0, 6.1, 17.15], [2.03, 4.07, 17.15], [4.07, -0.0, 7.08], [6.1, 2.03, 7.08], [6.1, -0.0, 8.52], [4.07, 2.03, 8.52], [6.1, 2.03, 9.96], [4.07, -0.0, 9.96], [4.07, 2.03, 11.4], [6.1, -0.0, 11.4], [4.07, -0.0, 12.83], [6.1, 2.03, 12.83], [6.1, -0.0, 14.27], [4.07, 2.03, 14.27], [6.1, 2.03, 15.71], [4.07, -0.0, 15.71], [4.07, 2.03, 17.15], [6.1, -0.0, 17.15], [4.07, 4.07, 7.08], [6.1, 6.1, 7.08], [6.1, 4.07, 8.52], [4.07, 6.1, 8.52], [6.1, 6.1, 9.96], [4.07, 4.07, 9.96], [4.07, 6.1, 11.4], [6.1, 4.07, 11.4], [4.07, 4.07, 12.83], [6.1, 6.1, 12.83], [6.1, 4.07, 14.27], [4.07, 6.1, 14.27], [6.1, 6.1, 15.71], [4.07, 4.07, 15.71], [4.07, 6.1, 17.15], [6.1, 4.07, 17.15], [1.21, 7.74, 33.24], [3.66, 6.92, 32.55], [1.22, 7.73, 30.59], [3.66, 6.92, 29.93], [1.22, 7.75, 27.63], [3.67, 6.94, 27.09], [1.22, 7.75, 24.97], [3.66, 6.94, 24.42], [1.22, 7.75, 22.18], [3.63, 6.94, 21.66], [0.98, 7.99, 19.51], [3.41, 6.78, 19.13], [2.84, 4.48, 33.24], [5.29, 3.67, 32.55], [2.85, 4.48, 30.59], [5.29, 3.67, 29.93], [2.85, 4.49, 27.63], [5.29, 3.68, 27.09], [2.85, 4.49, 24.97], [5.29, 3.68, 24.42], [2.85, 4.48, 22.17], [5.29, 3.63, 21.67], [3.09, 4.23, 19.5], [5.45, 3.44, 19.15], [6.1, 6.11, 33.24], [0.4, 5.3, 32.55], [6.1, 6.11, 30.59], [0.4, 5.29, 29.93], [6.1, 6.12, 27.63], [0.41, 5.31, 27.09], [6.11, 6.12, 24.97], [0.41, 5.31, 24.42], [6.1, 6.12, 21.99], [0.45, 5.29, 21.68], [6.1, 6.11, 19.14], [0.63, 5.46, 19.15], [7.72, 2.85, 33.24], [2.03, 2.04, 32.55], [7.73, 2.85, 30.59], [2.03, 2.04, 29.93], [7.73, 2.87, 27.63], [2.04, 2.05, 27.09], [7.73, 2.87, 24.97], [2.04, 2.05, 24.42], [7.74, 2.86, 22.18], [2.04, 2.04, 21.58], [7.98, 3.1, 19.5], [2.04, 2.04, 18.3], [4.47, 1.22, 33.24], [6.91, 0.41, 32.55], [4.47, 1.22, 30.59], [6.92, 0.41, 29.93], [4.48, 1.24, 27.63], [6.92, 0.43, 27.09], [4.48, 1.24, 24.97], [6.92, 0.42, 24.42], [4.47, 1.23, 22.17], [6.92, 0.46, 21.67], [4.23, 0.98, 19.51], [6.77, 0.65, 19.14]], "relaxed_positions_A": [[0.0, 0.0, 7.08], [2.03, 2.03, 7.08], [2.03, 0.0, 8.52], [0.0, 2.03, 8.52], [2.03, 2.03, 9.96], [0.0, 0.0, 9.96], [0.0, 2.03, 11.4], [2.03, 0.0, 11.4], [0.04, -0.03, 12.86], [2.03, 2.04, 12.88], [2.11, -0.02, 14.34], [-0.02, 1.94, 14.34], [2.03, 2.04, 15.74], [0.18, -0.09, 15.85], [0.03, 1.81, 17.4], [2.4, 0.09, 17.44], [0.0, 4.07, 7.08], [2.03, 6.1, 7.08], [2.03, 4.07, 8.52], [0.0, 6.1, 8.52], [2.03, 6.1, 9.96], [0.0, 4.07, 9.96], [0.0, 6.1, 11.4], [2.03, 4.07, 11.4], [-0.03, 4.04, 12.87], [2.03, 6.1, 12.85], [1.95, 4.09, 14.34], [0.04, 6.06, 14.35], [2.04, 6.11, 15.84], [-0.1, 3.93, 15.77], [-0.25, 6.0, 17.29], [1.68, 3.99, 17.44], [4.07, 0.0, 7.08], [6.1, 2.03, 7.08], [6.1, 0.0, 8.52], [4.07, 2.03, 8.52], [6.1, 2.03, 9.96], [4.07, 0.0, 9.96], [4.07, 2.03, 11.4], [6.1, 0.0, 11.4], [4.1, 0.03, 12.87], [6.1, 2.04, 12.85], [6.2, 0.03, 14.34], [4.08, 2.13, 14.34], [6.1, 2.04, 15.82], [4.17, 0.13, 15.76], [4.04, 2.26, 17.39], [6.19, -0.16, 17.29], [4.07, 4.07, 7.08], [6.1, 6.1, 7.08], [6.1, 4.07, 8.52], [4.07, 6.1, 8.52], [6.1, 6.1, 9.96], [4.07, 4.07, 9.96], [4.07, 6.1, 11.4], [6.1, 4.07, 11.4], [4.03, 4.1, 12.86], [6.1, 6.1, 12.89], [6.01, 4.04, 14.34], [4.03, 6.15, 14.35], [6.1, 6.11, 15.63], [3.89, 4.16, 15.84], [4.31, 6.21, 17.29], [6.01, 4.24, 17.29], [1.22, 7.73, 33.49], [3.66, 6.91, 32.8], [1.22, 7.72, 30.84], [3.66, 6.91, 30.18], [1.23, 7.74, 27.88], [3.67, 6.93, 27.34], [1.23, 7.74, 25.22], [3.67, 6.93, 24.68], [1.23, 7.74, 22.41], [3.67, 6.92, 21.88], [1.04, 7.84, 19.77], [3.47, 6.88, 19.24], [2.85, 4.47, 33.49], [5.29, 3.66, 32.8], [2.85, 4.47, 30.84], [5.29, 3.66, 30.18], [2.85, 4.49, 27.88], [5.3, 3.67, 27.34], [2.85, 4.48, 25.22], [5.3, 3.67, 24.68], [2.85, 4.48, 22.41], [5.3, 3.67, 21.9], [3.03, 4.39, 19.77], [5.34, 3.48, 19.28], [6.1, 6.1, 33.49], [0.41, 5.29, 32.8], [6.11, 6.1, 30.84], [0.41, 5.28, 30.18], [6.11, 6.11, 27.88], [0.41, 5.3, 27.34], [6.11, 6.11, 25.22], [0.41, 5.3, 24.68], [6.11, 6.11, 22.36], [0.42, 5.3, 21.88], [6.11, 6.11, 19.62], [0.61, 5.35, 19.24], [7.73, 2.84, 33.49], [2.03, 2.03, 32.8], [7.73, 2.84, 30.84], [2.04, 2.03, 30.18], [7.74, 2.86, 27.88], [2.04, 2.05, 27.34], [7.74, 2.86, 25.22], [2.04, 2.04, 24.68], [7.74, 2.85, 22.43], [2.04, 2.04, 21.8], [7.82, 3.05, 19.79], [2.04, 2.04, 19.04], [4.47, 1.22, 33.49], [6.92, 0.4, 32.8], [4.48, 1.21, 30.84], [6.92, 0.4, 30.18], [4.48, 1.23, 27.88], [6.92, 0.42, 27.34], [4.48, 1.23, 25.22], [6.92, 0.42, 24.68], [4.48, 1.23, 22.43], [6.92, 0.42, 21.89], [4.39, 1.03, 19.79], [6.88, 0.61, 19.27]], "largest_force_eV_per_A": 0.023}, "run_times": ["structure search with the learned potential PET-MAD and D3 (124 atoms): 175 s on 16 vCPUs (AMD EPYC).", "r²SCAN+rVV10 relaxation of a slab in our DFT code, 4 runs (60 to 124 atoms): 127 to 2,875 s each on 16 vCPUs (AMD EPYC, Intel Xeon).", "r²SCAN+rVV10 single point of a slab in our DFT code (124 atoms): 396 s on 60 vCPUs (Intel Xeon).", "r²SCAN+rVV10 single point of a slab in our DFT code, 2 runs (60 to 64 atoms): 42 to 128 s each on 16 vCPUs (AMD EPYC, Intel Xeon)."]}